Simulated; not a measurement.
{"what": "the Si 2p and O 1s XPS lines at a defect", "defect": "a dangling bond on Si, backed by two Ge and one Si", "place": "0.6 Å into the Si₀.₇₅Ge₀.₂₅ from interface 4, the lower (001) face of Si₀.₇₅Ge₀.₂₅ under SiO₂", "stack": "HfO₂/SiO₂ on Si₀.₇₅Ge₀.₂₅(001)", "series": ["XPS lines: the dangling bonds of one stack, in a stack of HfO₂/SiO₂ on Si₀.₇₅Ge₀.₂₅(001)", "XPS lines: the dangling bond left at site 116 in a stack of HfO₂/SiO₂ on Si(001), and in stacks of the same bonding, by the channel's share of Ge"], "model": "The clean cell has 289 atoms and is 10.9 × 10.9 Å in the plane. It repeats 16 Å of Si₀.₇₅Ge₀.₂₅, 6 Å of amorphous SiO₂, 10 Å of amorphous HfO₂ and 6 Å of amorphous SiO₂, with no vacuum. The cell is a periodic stack of 16 Å of Si₀.₇₅Ge₀.₂₅(001), at Si's r²SCAN lattice in the plane, and 10 Å of amorphous HfO₂, of about 9.5 g/cm³, with 6 Å of amorphous SiO₂ between them on each side. The alloy is ordered, and its outermost plane on each face is all Si. The channel's two faces have 24 Si–O and 4 Si–H bonds, and 2 Si–Si between their own atoms. The film has just enough oxygen to close every shell. The learned potentials NEP89 and PET-MAD melted the film and cooled it over about 160 ps, with restraints that kept the faces' chosen bonds, the layers and a small dipole, and kept it from crystallising. It was chosen from several such quenches for a clean gap and a weak field in the channel, in r²SCAN, as HfO₂/SiO₂ on Si(001), whose elements were then changed. r²SCAN made and undid 12 defects in it, to let it settle, and relaxed its atoms and its period. A real interface has many local structures, and this is only one model.", "method": "XPS binding energies by ΔSCF in VASP 6.6.1, with plane waves to 420 eV and PAW potentials, in the screened hybrid HSE06, the meta-GGA r²SCAN and the GGA PBEsol, each self-consistent. A binding energy is the total energy with one core electron taken from one atom, less the ground state's, with the atoms held. The valence electrons relax about the hole. The hole is spherical and has no spin, and the other core electrons are frozen, so there are no multiplets, spin–orbit splittings, satellites or widths. The structures were relaxed beforehand in our DFT code's HSE06. The runs have the one k-point (¼, ¼, ¼). The electron leaves the cell, and the hole's periodic images are removed by this study's own solution of Komsa and Pasquarello's model, with the layers' calculated optical permittivities. That leaves a lone hole at its nearest interface, with the thick layer on each side going on for ever, and with any layer of under 8.5 Å between them as it is. No layer has free carriers. The defect has the lowest form that a search found near its site, from starts that were built by rule or proposed by learned potentials. It's named as it was built, and its bonds show what it became. Only a few of the added and near atoms have a hole. Most near ones were picked for a bond to an added atom or for the largest change of their potential in our DFT code, so they aren't typical. Each charge has the spin that a search for lower electronic states found in our DFT code, and keeps it with the hole. Of the charges that stayed at the defect, those given are up to three that HSE06 has lowest as the Fermi level crosses the gap of Si₀.₇₅Ge₀.₂₅, with the one at its top, and the neutral one of a bare O vacancy. None under −4 was tried, and those over +4 only for some impurities and added protons. The defect's own images are removed by that model too, with static permittivities, and its cell is lined up with the clean stack at the far atoms. The PAW files are Ge_d_GW, H, Hf_sv_GW, O and Si_GW. VASP's warning from BRMIX comes once, as a charged cell's run starts from neutral atoms' densities, and is harmless there. Where mixing didn't settle, a run went on by direct minimisation, and any error from FEXCP is that first try's.", "known_errors": "Against measurements, this study's HSE06 values (r²SCAN's at metals) were off on average by 0.32 eV (28.4%) in 55 shifts of atoms at interfaces or defects (with the right sign in 50 of the 51 of 0.3 eV or more), 0.33 eV (12.1%) in 16 shifts between layers (with the right sign in 16 of the 16 of 0.3 eV or more) and 0.42 eV (42% of a typical shift of 1 eV) in 38 lines counted from another element's or from a metal's Fermi level. Our marks are 25% with nine right signs in ten for each of the first two groups, and 0.5 eV for the third. By those, the first misses. Without GeO₂'s values, whose miss led us to change Ge's PAW file, the first group was 0.29 eV (26.6%) off, and the first misses. 49 more measured values have no calculated one. A measured peak's assignment to a bonding is itself often inferred, and some were measured on another shell, as Ga's and Ge's 3d. Of the shifts in the first two groups, Si's 36 were 0.20 eV (10.8%) off; O's 12 were 0.50 eV (32.1%) off. As a test of the frozen core, HSE06's shifts between gas molecules were set against all-electron ΔSCF in PySCF: Si 2p was, on average over 5 shifts, 0.26 eV (12%) too large; O 1s was, on average over 15 shifts, 0.02 eV (1%) off. In r²SCAN, a cell of twice the area moved six shifts in three clean stacks by up to 0.04 eV (4% of a shift of 1 eV), and a 4 × 4 mesh of k-points by up to 0.01. A shift between two layers includes this model's interface dipole. Its error can only be judged from the band offsets, which have the functional's own error too. In our DFT code's HSE06 its barrier for holes from amorphous HfO₂ into amorphous SiO₂, as a mean over its interfaces, is 0.54 eV (53%) under the median of 2 laboratories' measurements. Over this study's defects the size checks average 0.02, 0.03 and 0.07 eV at charges 0, ±1 and ±2 (about 9, 3 and 6% of the initial-state changes), though far-reaching forms have none. At ±3 and ±4, where few have one, the correction for the defect's images averages 0.4 eV (25%). No higher charge has one, so those are the least sure. ", "notes": ["An unpaired electron splits the lines of the atoms that it lies on, and the values are of the mean.", "A hole and its periodic images can pull an empty level under the filled ones, and the lowest state then has electrons in that level, which sudden photoemission need not put there. Where that happened or was likely, or the run didn't settle, the value is instead that of the state which direct minimisation reaches from the ground state's orbitals, with no empty bands, of which VASP warns. That is so in r²SCAN and PBEsol for O212 in the clean stack, O247 in the clean stack and O142 in the clean stack.", "No value is given where it wasn't run, as r²SCAN's hole had drawn electrons into an empty level. That is so in HSE06 for Si6 in charge 0.", "No value is given where the hole pulls an empty level under the filled ones, and draws electrons into it, which sudden photoemission need not do. That is so in r²SCAN and PBEsol for Si6 in charge 0, and in PBEsol for O115 in charge 0."], "conventions": "A shift is positive where the binding energy is higher, and counts from a layer's mean line in the clean stack: Si 2p from that of the Si₀.₇₅Ge₀.₂₅ and O 1s from that of the amorphous SiO₂ between interfaces 1 and 2. A mean line is that of the layer's regular inner atoms, with their mean initial state and the mean screening of up to three of them. A shift's initial-state part is that of the core's Kohn–Sham level in the ground state, and its final-state part is the rest, which comes from how the hole is screened. Each binding energy is calculated as a difference from the same line in a gas, and put on an absolute scale by the measured Si 2p at 107.3 eV in SiH₄ (as given in Ozaki, arXiv:1607.05544, 2016) and O 1s at 539.9 eV in H₂O (as given in Huang, J. Chem. Theory Comput., 20, 7990, 2024). A shift uses no measured value. The valence edge of Si₀.₇₅Ge₀.₂₅ is its bulk's, at the layer's middle in the clean stack, in each functional's own bands, and a crystal's includes spin–orbit coupling. Its distance from this cell's last filled level is our DFT code's, with r²SCAN's for PBEsol. A measurement from the Fermi level is higher by that level's height over the edge. An IAO charge is an atom's charge in our DFT code's intrinsic atomic orbitals, in HSE06, without the hole. Atoms keep their numbers in the clean stack. A depth counts from the plane that divides two layers, which an interface's own atoms can lie on either side of. Interface 1 is the upper (001) face of Si₀.₇₅Ge₀.₂₅ under SiO₂. Interface 2 is the first interface of SiO₂ with HfO₂. Interface 3 is the second interface of SiO₂ with HfO₂. Interface 4 is the lower (001) face of Si₀.₇₅Ge₀.₂₅ under SiO₂. Added atoms follow the last. A change is an atom's binding energy with the defect, less its own in the clean stack. Places in Å count from the defect's centre, with z across the layers. A size check is what a cell of twice the area, relaxed again, would add to a line's initial-state part, going by the potential at that atom in our DFT code's HSE06. The values don't include it.", "mean_lines_of_the_clean_stack": [{"line": "Si 2p", "layer": "Si₀.₇₅Ge₀.₂₅", "inner_atoms": 48, "of_which_a_hole_counts_in_the_mean": 1, "shift_eV": "the zero", "Si 2p binding energy from the valence edge of Si₀.₇₅Ge₀.₂₅, eV": {"HSE06": 99.41, "r²SCAN": 99.54, "PBEsol": 99.83}, "standard_deviation_of_their_initial_state_shifts_in_PBEsol_eV": 0.08, "slope_of_the_layer's_initial_state_shifts_along_z_in_PBEsol_eV_per_nm": 0.04, "part of the line that is screening by the other layers, in the continuum model, eV": 0.02}, {"line": "Si 2p", "layer": "amorphous SiO₂ between interfaces 1 and 2", "inner_atoms": 9, "of_which_a_hole_counts_in_the_mean": 3, "shift_eV": {"HSE06": 3.74, "r²SCAN": 3.82, "PBEsol": 3.44}, "Si 2p binding energy from the valence edge of Si₀.₇₅Ge₀.₂₅, eV": {"HSE06": 103.14, "r²SCAN": 103.36, "PBEsol": 103.27}, "standard_deviation_of_their_initial_state_shifts_in_PBEsol_eV": 0.21, "slope_of_the_layer's_initial_state_shifts_along_z_in_PBEsol_eV_per_nm": -0.34, "part of the line that is screening by the other layers, in the continuum model, eV": -0.55}, {"line": "O 1s", "layer": "amorphous SiO₂ between interfaces 1 and 2", "inner_atoms": 14, "of_which_a_hole_counts_in_the_mean": 3, "shift_eV": "the zero", "O 1s binding energy from the valence edge of Si₀.₇₅Ge₀.₂₅, eV": {"HSE06": 532.23, "r²SCAN": 532.53, "PBEsol": 532.67}, "standard_deviation_of_their_initial_state_shifts_in_PBEsol_eV": 0.16, "slope_of_the_layer's_initial_state_shifts_along_z_in_PBEsol_eV_per_nm": -0.34, "part of the line that is screening by the other layers, in the continuum model, eV": -0.55}, {"line": "O 1s", "layer": "amorphous HfO₂", "inner_atoms": 27, "of_which_a_hole_counts_in_the_mean": 3, "shift_eV": {"HSE06": -1.34, "r²SCAN": -1.39, "PBEsol": -1.31}, "O 1s binding energy from the valence edge of Si₀.₇₅Ge₀.₂₅, eV": {"HSE06": 530.89, "r²SCAN": 531.14, "PBEsol": 531.36}, "standard_deviation_of_their_initial_state_shifts_in_PBEsol_eV": 0.23, "slope_of_the_layer's_initial_state_shifts_along_z_in_PBEsol_eV_per_nm": 0.02, "part of the line that is screening by the other layers, in the continuum model, eV": 0.01}, {"line": "Si 2p", "layer": "amorphous SiO₂ between interfaces 3 and 4", "inner_atoms": 8, "of_which_a_hole_counts_in_the_mean": 3, "shift_eV": {"HSE06": 3.93, "r²SCAN": 4.02, "PBEsol": 3.61}, "Si 2p binding energy from the valence edge of Si₀.₇₅Ge₀.₂₅, eV": {"HSE06": 103.34, "r²SCAN": 103.55, "PBEsol": 103.44}, "standard_deviation_of_their_initial_state_shifts_in_PBEsol_eV": 0.53, "slope_of_the_layer's_initial_state_shifts_along_z_in_PBEsol_eV_per_nm": -0.11, "part of the line that is screening by the other layers, in the continuum model, eV": -0.56}, {"line": "O 1s", "layer": "amorphous SiO₂ between interfaces 3 and 4", "inner_atoms": 16, "of_which_a_hole_counts_in_the_mean": 3, "shift_eV": {"HSE06": 0.05, "r²SCAN": 0.04, "PBEsol": 0.03}, "O 1s binding energy from the valence edge of Si₀.₇₅Ge₀.₂₅, eV": {"HSE06": 532.28, "r²SCAN": 532.57, "PBEsol": 532.7}, "standard_deviation_of_their_initial_state_shifts_in_PBEsol_eV": 0.33, "slope_of_the_layer's_initial_state_shifts_along_z_in_PBEsol_eV_per_nm": -0.11, "part of the line that is screening by the other layers, in the continuum model, eV": -0.55}], "the_same_atoms_in_the_clean_stack": [{"atom": "Si6", "place": "0.6 Å into the Si₀.₇₅Ge₀.₂₅ from interface 4", "bonds_angstrom": {"H116": 1.474, "Ge16": 2.358, "Ge9": 2.362, "Si5": 2.405}, "iao_charge": 0.11, "Si 2p shift, eV": {"HSE06": 0.0, "r²SCAN": 0.02, "PBEsol": -0.03}, "parts_of_PBEsol's_shift_eV": {"initial_state": -0.21, "final_state": 0.18}}, {"atom": "O115", "place": "0.8 Å into the amorphous SiO₂ from interface 4", "bonds_angstrom": {"Si185": 1.605, "Si5": 1.643}, "bond_angles_degrees": [140], "iao_charge": -0.9, "O 1s shift, eV": {"HSE06": -0.73, "r²SCAN": -0.74, "PBEsol": -0.71}, "parts_of_PBEsol's_shift_eV": {"initial_state": -0.1, "final_state": -0.61}}], "with_the_defect": [{"charge": "0", "net_spin_moment_mu_B": 1, "hirshfeld_spins_in_dft's_HSE06": {"Si6": 0.55}, "Fermi levels at which our DFT code's HSE06 has it lowest of the charges that stayed at the defect, in eV over the valence edge of Si₀.₇₅Ge₀.₂₅ where that layer comes nearest, in a gap of 0.91 eV": [0.0, 0.49], "place": "0.6 Å into the Si₀.₇₅Ge₀.₂₅ from interface 4", "atoms_with_a_hole": [{"atom": "Si6", "which": "0.0 Å from the defect's centre", "place": "0.6 Å into the Si₀.₇₅Ge₀.₂₅ from interface 4", "bonds_angstrom": {"Ge16": 2.363, "Ge9": 2.365, "Si5": 2.393}, "bond_angles_degrees": [104, 106, 110], "iao_charge": -0.01, "size_check_eV": 0.0}, {"atom": "O115", "which": "3.5 Å from the defect's centre", "place": "0.8 Å into the amorphous SiO₂ from interface 4", "bonds_angstrom": {"Si185": 1.606, "Si5": 1.643}, "bond_angles_degrees": [139], "iao_charge": -0.9, "O 1s shift, eV": {"HSE06": -0.78, "r²SCAN": -0.8}, "change_eV": {"HSE06": -0.06, "r²SCAN": -0.06}, "size_check_eV": 0.0}], "near_atoms_angstrom": {"Si6": [0.0, 0.0, 0.0], "Ge16": [-0.79, 1.85, 1.24], "Ge9": [1.85, -0.77, 1.26], "Si5": [-1.62, -1.76, 0.04], "O115": [-2.08, -2.41, -1.4], "Si21": [-2.18, 0.55, 2.65], "O161": [-1.38, -0.67, -3.17], "O276": [1.33, -0.27, -3.27], "Si22": [0.66, -2.23, 2.69], "O213": [-0.55, 1.73, -3.1], "O111": [2.63, -1.96, -1.57], "Si131": [-0.18, 0.27, -3.66], "Si13": [-3.43, -0.76, 1.16], "Si14": [-0.59, -3.49, 1.18], "Si1": [3.4, -1.81, -0.12], "Si7": [-1.91, 3.47, -0.05], "O117": [-2.35, 2.88, -1.5]}, "PBEsol's initial-state changes of the near atoms' lines, with no hole, eV": {"Si6 2p": 0.22, "Ge16 2p": 0.05, "Ge9 2p": 0.03, "Si5 2p": -0.05, "O115 1s": -0.04, "Si21 2p": 0.04, "O161 1s": -0.05, "O276 1s": -0.03, "Si22 2p": 0.02, "O213 1s": -0.01, "O111 1s": -0.05, "Si131 2p": -0.07, "Si13 2p": -0.03, "Si14 2p": -0.02, "Si1 2p": -0.04, "Si7 2p": -0.03, "O117 1s": -0.03}}, {"charge": "−1", "net_spin_moment_mu_B": 0, "Fermi levels at which our DFT code's HSE06 has it lowest of the charges that stayed at the defect, in eV over the valence edge of Si₀.₇₅Ge₀.₂₅ where that layer comes nearest, in a gap of 0.91 eV": [0.49, 0.91], "place": "0.3 Å into the Si₀.₇₅Ge₀.₂₅ from interface 4", "atoms_with_a_hole": [{"atom": "Si6", "which": "0.0 Å from the defect's centre", "place": "0.3 Å into the Si₀.₇₅Ge₀.₂₅ from interface 4", "bonds_angstrom": {"Ge9": 2.401, "Ge16": 2.402, "Si5": 2.404}, "bond_angles_degrees": [95, 97, 100], "iao_charge": -0.28, "Si 2p shift, eV": {"HSE06": -1.37, "r²SCAN": -1.33, "PBEsol": -1.14}, "parts_of_PBEsol's_shift_eV": {"initial_state": -1.11, "final_state": -0.03}, "change_eV": {"HSE06": -1.36, "r²SCAN": -1.35, "PBEsol": -1.11}, "parts_of_PBEsol's_change_eV": {"initial_state": -0.9, "final_state": -0.21}, "size_check_eV": -0.01}, {"atom": "O115", "which": "3.4 Å from the defect's centre", "place": "0.8 Å into the amorphous SiO₂ from interface 4", "bonds_angstrom": {"Si185": 1.594, "Si5": 1.667}, "bond_angles_degrees": [138], "iao_charge": -0.91, "O 1s shift, eV": {"HSE06": -1.24, "r²SCAN": -1.22, "PBEsol": -1.12}, "parts_of_PBEsol's_shift_eV": {"initial_state": -0.49, "final_state": -0.63}, "change_eV": {"HSE06": -0.51, "r²SCAN": -0.48, "PBEsol": -0.41}, "parts_of_PBEsol's_change_eV": {"initial_state": -0.38, "final_state": -0.03}, "size_check_eV": -0.04}], "near_atoms_angstrom": {"Si6": [0.0, 0.0, 0.0], "Ge9": [1.66, -0.83, 1.53], "Ge16": [-0.84, 1.66, 1.52], "Si5": [-1.62, -1.74, 0.35], "O276": [1.26, -0.39, -3.08], "Si131": [-0.28, 0.17, -3.35], "O161": [-1.51, -0.75, -2.93], "O213": [-0.64, 1.67, -2.88], "O115": [-2.14, -2.45, -1.06], "O111": [2.54, -2.05, -1.26], "Si21": [-2.27, 0.47, 2.97], "Si1": [3.28, -1.88, 0.22], "Si22": [0.59, -2.32, 3.0], "O117": [-2.41, 2.76, -1.18], "Si7": [-1.97, 3.33, 0.29], "Si13": [-3.5, -0.87, 1.47], "Si14": [-0.69, -3.56, 1.49]}, "PBEsol's initial-state changes of the near atoms' lines, with no hole, eV": {"Si6 2p": -0.9, "Ge9 2p": -0.39, "Ge16 2p": -0.4, "Si5 2p": -0.53, "O276 1s": -0.25, "Si131 2p": -0.18, "O161 1s": -0.29, "O213 1s": -0.24, "O115 1s": -0.38, "O111 1s": -0.26, "Si21 2p": -0.32, "Si1 2p": -0.3, "Si22 2p": -0.31, "O117 1s": -0.23, "Si7 2p": -0.28, "Si13 2p": -0.3, "Si14 2p": -0.29}}], "agreement_of_the_functionals_on_the_changes": {"margin": 0.1, "all methods": {"on_each_atom's_sign": {"agree": 2, "disagree": 0, "too_close_to_tell": 1}, "on_each_pair's_order": {"agree": 3, "disagree": 0}}, "r²SCAN against HSE06": {"on_each_atom's_sign": {"agree": 2, "disagree": 0, "too_close_to_tell": 1}, "on_each_pair's_order": {"agree": 3, "disagree": 0}, "mean_difference": 0.0133, "mean_absolute_difference_as_percent_of_the_mean_size": 2.1, "mean_absolute_difference_in_changes_between_atoms_as_percent_of_their_mean_size": 2.3}, "PBEsol against HSE06": {"on_each_atom's_sign": {"agree": 2, "disagree": 0}, "on_each_pair's_order": {"agree": 1, "disagree": 0}, "mean_difference": 0.175, "mean_absolute_difference_as_percent_of_the_mean_size": 18.7, "mean_absolute_difference_in_changes_between_atoms_as_percent_of_their_mean_size": 17.6}}, "median minutes for one hole on 32 CPUs, with each functional starting from the last one's orbitals": {"PBEsol": 14.5, "r²SCAN": 12.2, "HSE06": 77.1}, "run_times": ["single points of the ground state in VASP, in PBEsol, then r²SCAN, then HSE06, 3 runs (288 to 289 atoms): 5,301 to 8,715 s each on 32 vCPUs (AMD EPYC).", "single points with a core hole in VASP, in PBEsol, then r²SCAN, then HSE06, 21 runs (288 to 289 atoms): 3,864 to 10,759 s each on 32 vCPUs (AMD EPYC, Intel Xeon).", "single points with a core hole and no empty bands in VASP, from PBEsol's ground state, in PBEsol, then r²SCAN, 3 runs (289 atoms): 1,570 to 3,064 s each on 32 vCPUs (AMD EPYC, Intel Xeon).", "single points with a core hole in VASP, in PBEsol, then r²SCAN (288 atoms): 2,724 s on 32 vCPUs (AMD EPYC)."]}